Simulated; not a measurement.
{"formula": "Cs3AuO", "space_group": "P6_3/mmc", "property": "electronic permittivity and Born charges", "method": {"name": "HSE06 perturbation theory, with the ions held, on the structure from r²SCAN+rVV10", "program": "dft", "known_error": "In our tests of HSE06 on 19 crystals without moments, the electronic permittivity was typically 2% from the measured one, and at worst 35% too low."}, "notes": ["The indices and the reflectance, at normal incidence, hold well below the gap and above the vibrations, and the polarisability is by Clausius and Mossotti's relation. A single permittivity is a mean over directions, and the single index and the reflectance follow from the mean electronic permittivity. The principal indices are listed lowest first, and the birefringence is their spread.", "Tensors have x along a and y in the plane of a and b, and a Born tensor is that of the atom at its site's listed position, with a row for each direction of the field.", "The structure's stability wasn't tested in HSE06.", "The values leave out spin–orbit coupling.", "The remaining notes are on the crystal's structure and ground state.", "In our tests on compounds of Rh, Ir, Pd, Pt or Au with oxygen or a halogen, the gap in r²SCAN+rVV10 was typically 30 to 50% narrower than HSE06's, which may itself be too wide."], "caution": "The crystal's structure or ground state is in some doubt; see the notes after the results.", "structure": {"cell": {"a": 7.7, "c": 6.928}, "sites": [["Cs", "6h", 0.8376, 0.6752, 0.25], ["Au", "2c", "1/3", "2/3", 0.25], ["O", "2a", 0, 0, 0]], "relaxed_in": "r²SCAN+rVV10", "starting_structure": "a measured one from the Crystallography Open Database"}, "values": {"electronic_permittivity": 4.05, "refractive_index": 2.01, "principal_refractive_indices": [1.996, 1.996, 2.043], "birefringence": 0.046, "reflectance_below_the_gap": 0.113, "electronic_polarisability_Å3_per_formula_unit": 21.4, "electronic_permittivity_tensor": [[3.98, 0, 0], [0, 3.98, 0], [0, 0, 4.17]], "born_charges_e": [{"site": "Cs", "mean": 1.29, "tensor": [[0.84, 0, 0], [0, 1.65, 0], [0, 0, 1.38]]}, {"site": "Au", "mean": -1.1, "tensor": [[-1.16, 0, 0], [0, -1.16, 0], [0, 0, -0.99]]}, {"site": "O", "mean": -2.76, "tensor": [[-2.57, 0, 0], [0, -2.57, 0], [0, 0, -3.14]]}]}, "ground_state": {"method": "r²SCAN+rVV10", "program": "dft", "energy_above_hull_meV_per_atom": 0, "magnetic_order": "none"}, "notes_on_the_results": {"notes": ["The remaining notes are on the crystal's structure and ground state.", "Its volume ends 5% smaller than in the measured structure from which it began, which is beyond the usual error."]}, "run_times": {"this_property": ["HSE06 single point (10 atoms, 3×3×3 k-mesh): 13 s on 16 vCPUs (AMD EPYC).", "HSE06 DFPT permittivity and Born charges with their ground state (10 atoms, 3×3×3 k-mesh, further k-points of its own for the field's response): 71 s on 32 vCPUs (AMD EPYC).", "Together these used 41 vCPU-minutes."]}}